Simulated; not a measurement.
{"formula": "HfZrO4", "space_group": "P2_1", "property": "a dopant's or impurity's charge states, levels and formation energy", "of": {"defect": "interstitial Li"}, "series": ["Guests between the atoms in HfZrO4 (P2_1)", "Li between the atoms in different crystals"], "results": {"r²SCAN": {"method": {"name": "r²SCAN supercell at one k-point, searched from several starting structures in PBEsol, corrected for its size, and set against HSE06's band edges, with the energies of the states that are stable or nearly so from a larger supercell of 192 atoms", "program": "VASP 6.6.1 for the supercells and the alignment of the band edges, and our DFT code for the host's permittivities, gap in HSE06 and competing phases, with our own scripts for the search, the relaxations and the size correction", "known_error": "As it's run here, against 10 measured levels of interstitials (all in Si or Ge), this method was 0.08 eV off on average, or 7% of the gap (18% at worst), where guessing mid-gap is 27% off. Any that it didn't find in the gap (2) count as at its edge. That passed our mark. The tests of the method as it's run here weren't blind: the calculation, and our rules for which values count, were refined after results on those cases had been seen, though nothing was fitted to them. Formation energies were checked only for 8 interstitial 3d metals in Si, and were 0.43 eV (16%) from measured ones on average, and mostly too low.", "formation_energies": "They are VASP's, all raised by 0.01 eV, which is our DFT code's difference from it on single points at a charge of +1, each with its own elements. That is because VASP's PAW files here are lighter."}, "values": {"host_band_gap_in_HSE06_eV": 5.71, "stable_charges": [1, 0], "further_charges_may_be_stable": true, "transition_levels": [{"charges": "+1/0", "rests_on": "the carrier's orbital in the distorted cell without it, which avoids self-interaction", "above_valence_band_eV": 4.85, "below_conduction_band_eV": 0.86, "kind": "electron localised at the defect"}], "formation_energy_with_fermi_level_at_valence_band_top_eV": {"+1": -2.8, "0": 2.05}, "formation_energy_with_fermi_level_in_mid_gap_eV": 0.05, "growth_for_these_energies": {"favours_the_defect": "most", "chemical_potentials_from_elements_at_0_K_eV": {"Li": -0.61}, "in_equilibrium_with": ["the phases into which the crystal would decompose, in its place", "solid ZrO (structure by analogy)", "solid Li₂HfO₃ from the Materials Project", "solid ZrO₂ from the Materials Project", "solid HfO₂ from the Materials Project"]}, "unpaired_electrons": {"+1": 0, "0": 1}, "capture_of_a_carrier": {"charge_before": 0, "captures": "hole", "zero_phonon_line_eV": 4.85, "relaxation_energy_eV": 0.9, "mean_phonon_energy_meV": 68, "huang_rhys_factor": 13.2, "classical_barrier_to_nonradiative_capture_eV": 4.36, "emission_peak_if_radiative_eV": 3.95, "emission_width_at_300_K_eV": 0.62}}, "bader_charges": {"method": "Bader's partition of r²SCAN's density in our DFT code, on VASP's structures and spins, in units of e. They are usually much smaller than formal charges.", "by_the_cell's_charge": {"+1": {"guest": 0.86, "nearest_neighbours": [{"element": "O", "count": 5, "mean_charge": -1.4, "in_the_perfect_crystal": -1.36}]}, "−1": {"guest": 0.86, "nearest_neighbours": [{"element": "O", "count": 5, "mean_charge": -1.4, "in_the_perfect_crystal": -1.36}]}}}, "second_code": {"method": "Our DFT code repeated the stable states in r²SCAN as single points on VASP's structures and spins, with its own PAW files and its own energies of the elements. It then searched each for a lower electronic state, with the spin free and the atoms held. The structures, the band edges, any change in a larger supercell and any hydrogen-like estimate are taken from the first calculation, so those aren't checked. For a localised carrier only the closed shell at its structure was repeated, since its energy is taken from that.", "levels_above_valence_band": {"(+1/0)": {"VASP_eV": 4.85, "dft_eV": 4.88, "difference_as_percent_of_the_gap": 0.5}}, "formation_energy_from_the_elements_in_mid_gap": {"VASP_eV": -0.57, "dft_eV": -0.56, "difference_as_percent": 2.1}, "search_by_charge": {"+1": "It found no state more than 0.05 eV lower.", "−1": "It found no state more than 0.05 eV lower."}}}, "HSE06": {"method": {"name": "HSE06 supercell at one k-point, with the atoms relaxed from where r²SCAN left them after a search in PBEsol, and corrected for its size, with r²SCAN's changes of energy in a larger supercell of 192 atoms", "program": "Our DFT code, after the semilocal runs in VASP 6.6.1, with our own scripts for the search, the relaxations and the size correction", "known_error": "As it's run here, against 9 measured levels of interstitials (all in Si or Ge), this method was 0.13 eV off on average, or 12% of the gap (28% at worst), where guessing mid-gap is 26% off. Any that it didn't find in the gap (2) count as at its edge. That missed our pass mark, since it lacked over a fifth of the levels. It gave no value for 1 more. The tests of the method as it's run here weren't blind: the calculation, and our rules for which values count, were refined after results on those cases had been seen, though nothing was fitted to them."}, "values": {"host_band_gap_eV": 5.74, "stable_charges": [1, 0], "further_charges_may_be_stable": true, "transition_levels": [{"charges": "+1/0", "above_valence_band_eV": 5.11, "below_conduction_band_eV": 0.63}], "capture_of_a_carrier": {"charge_before": 0, "captures": "hole", "zero_phonon_line_eV": 5.11, "relaxation_energy_eV": 1.01, "mean_phonon_energy_meV": 67, "huang_rhys_factor": 15.0, "classical_barrier_to_nonradiative_capture_eV": 4.16, "emission_peak_if_radiative_eV": 4.1, "emission_width_at_300_K_eV": 0.66}}, "second_code": {"method": "For a random sample, VASP repeated this study in HSE06 with its own PAW files, from the same structures of r²SCAN's, which it relaxed. It shares the host's gap, the step from the supercell's k-point to the valence-band top, the permittivity and r²SCAN's changes in a larger supercell. It tried only the spins that r²SCAN had, and made no search for a lower state.", "levels_above_valence_band": {"(+1/0)": {"dft_eV": 5.11, "VASP_eV": 5.07, "difference_as_percent_of_the_gap": -0.6}}, "formation_energy_from_the_elements_in_mid_gap": {"dft_eV": -0.55, "VASP_eV": -0.56, "difference_as_percent": -3.1}}}, "DD-RSH-CAM": {"method": {"name": "DD-RSH-CAM supercell at one k-point, with the atoms relaxed from where r²SCAN left them after a search in PBEsol, and corrected for its size, with r²SCAN's changes of energy in a larger supercell of 192 atoms", "program": "Our DFT code, after the semilocal runs in VASP 6.6.1, with our own scripts for the search, the relaxations and the size correction", "known_error": "As it's run here, against 9 measured levels of interstitials (all in Si or Ge), this method was 0.23 eV off on average, or 20% of the gap (54% at worst), and mostly too high, where guessing mid-gap is 26% off. Any that it didn't find in the gap (2) count as at its edge. That missed our pass mark, since it lacked over a fifth of the levels. It gave no value for 1 more. The tests of the method as it's run here weren't blind: the calculation, and our rules for which values count, were refined after results on those cases had been seen, though nothing was fitted to them."}, "values": {"host_band_gap_eV": 6.72, "stable_charges": [1, 0], "further_charges_may_be_stable": true, "transition_levels": [{"charges": "+1/0", "above_valence_band_eV": 5.76, "below_conduction_band_eV": 0.96}], "capture_of_a_carrier": {"charge_before": 0, "captures": "hole", "zero_phonon_line_eV": 5.76, "relaxation_energy_eV": 1.11, "mean_phonon_energy_meV": 69, "huang_rhys_factor": 16.3, "classical_barrier_to_nonradiative_capture_eV": 4.84, "emission_peak_if_radiative_eV": 4.64, "emission_width_at_300_K_eV": 0.7}}, "second_code": {"method": "For a random sample, VASP repeated this study in DD-RSH-CAM with its own PAW files, from the same structures of r²SCAN's, which it relaxed. It shares the host's gap, the step from the supercell's k-point to the valence-band top, the permittivity and r²SCAN's changes in a larger supercell. It tried only the spins that r²SCAN had, and made no search for a lower state.", "levels_above_valence_band": {"(+1/0)": {"dft_eV": 5.76, "VASP_eV": 5.7, "difference_as_percent_of_the_gap": -0.9}}}}}, "agreement": "The functionals r²SCAN, HSE06 and DD-RSH-CAM agree that this defect can turn positive (a donor level), and that it is stable at a charge of +1 and 0. A level counts here however deep it is, and needn't dope the crystal. Further charges may be stable in each. The one level that can be compared is (+1/0): r²SCAN, HSE06 and DD-RSH-CAM put it 85%, 89% and 86% of the way up their gaps, and differ by 4% of the gap. These results aren't independent: the hybrids start from r²SCAN's structures and spins, or from each other's, and try no other charge, and r²SCAN takes HSE06's band edges.", "formation_energy_from_the_elements_in_mid_gap": {"about": "The guest comes from its element at 0 K, and any atom that it replaces returns to its own, so no compound limits their chemical potentials. The Fermi level is in the middle of HSE06's gap, and each method has its own lowest charge there. The elements have r²SCAN's structures and magnetic orders in each method, but for weak moments and moves worth under 0.05 eV, and any change that r²SCAN found in a larger supercell is added in each. Unless it's noted otherwise, the r²SCAN and rev-vdW-DF2 values are VASP's, shifted by our DFT code's difference from it on single points in r²SCAN. The HSE06 value comes from the same code and supercells as its levels, with no dispersion forces. The rev-vdW-DF2 value comes from single points in VASP on r²SCAN's structures and spins, at each charge within 0.5 eV of the lowest in r²SCAN. HSE06's and rev-vdW-DF2's formation energies haven't been checked against measurements.", "r²SCAN": {"program": "VASP, shifted towards our DFT code", "charge": 1, "energy_eV": -0.56}, "HSE06": {"program": "our DFT code", "charge": 1, "energy_eV": -0.55, "by_charge_with_fermi_level_at_valence_band_top_eV": {"+1": -3.42, "0": 1.69}}, "rev-vdW-DF2": {"program": "VASP, shifted towards our DFT code", "charge": 1, "energy_eV": -0.45}, "agreement": {"on_the_sign": "they agree", "spread_eV": 0.11, "spread_as_percent_of_the_mean_size": 21}}, "explaining_quantities": {"about": "These are for the first supercell, and the charges that came out stable, except those whose energy is only an estimate. Each functional relaxes from the last one's structure, and stops once it's predicted to gain under 8 meV more (16 in r²SCAN, after its first step), so distances may be a few hundredths of an Å off its own minimum, or still the last one's. One k-point can split bonds that should be equal, by as much as 6% for a soft centre in a narrow gap, and so a splitting of that size doesn't show a real distortion. A guest's move off its site may be false too. Orbitals are Kohn–Sham ones at the supercell's one k-point, which misses the band edges, and count from that functional's own valence-band top with no correction for the cell's charge, so they aren't transition levels. The nearest atoms needn't all be bonded.", "host_band_edges_on_r²SCAN's_structure_with_the_mean_potentials_aligned": {"r²SCAN": {"valence_band_top_eV": 0.0, "conduction_band_bottom_eV": 4.57}, "HSE06": {"valence_band_top_eV": -0.73, "conduction_band_bottom_eV": 4.98}}, "host_static_permittivity_in_r²SCAN_principal_values": [20.5, 24.6, 25.8], "r²SCAN": {"moments_and_shares": "within VASP's atomic spheres", "by_charge": {"+1": {"no_atom_moved_in_this_functional": true, "nearest_atoms_Å": {"O": [1.77, 1.91, 1.96, 2.0, 2.05]}, "largest_move_of_a_host_atom_Å": 0.2, "the_cell's_moment_μB": 0, "highest_filled_orbital": {"eV": -0.11, "percent_on_the_guest": 0}, "lowest_empty_orbital": {"eV": 4.49, "percent_on_the_guest": 1}}, "0": {"nearest_atoms_Å": {"O": [1.79, 1.9, 1.94, 1.98, 2.08]}, "largest_move_of_a_host_atom_Å": 0.26, "percent_of_the_trapped_carrier_on_the_guest": 2}, "-1": {"is_settled": false, "nearest_atoms_Å": {"O": [1.82, 1.83, 1.89, 2.02, 2.22]}, "largest_move_of_a_host_atom_Å": 0.74, "the_cell's_moment_μB": 0, "highest_filled_orbital": {"eV": 3.43, "percent_on_the_guest": 1}, "lowest_empty_orbital": {"eV": 4.56, "percent_on_the_guest": 0}}}}, "HSE06": {"moments_and_shares": "Hirshfeld's and Voronoi's, in our DFT code", "by_charge": {"+1": {"nearest_atoms_Å": {"O": [1.77, 1.92, 1.96, 2.0, 2.06]}, "largest_move_of_a_host_atom_Å": 0.21, "the_cell's_moment_μB": 0, "highest_filled_orbital": {"eV": -0.12, "percent_on_the_guest": 0}, "lowest_empty_orbital": {"eV": 5.69, "percent_on_the_guest": 2}}, "0": {"nearest_atoms_Å": {"O": [1.78, 1.9, 1.94, 1.96, 2.11]}, "largest_move_of_a_host_atom_Å": 0.28, "the_cell's_moment_μB": 1, "moment_on_the_guest_μB": 0.02, "highest_filled_orbital": {"eV": 4.39, "percent_on_the_guest": 4}, "lowest_empty_orbital": {"eV": 5.74, "percent_on_the_guest": 0}}, "-1": {"is_settled": false, "nearest_atoms_Å": {"O": [1.81, 1.84, 1.88, 2.01, 2.21]}, "largest_move_of_a_host_atom_Å": 0.74, "the_cell's_moment_μB": 0, "highest_filled_orbital": {"eV": 3.98, "percent_on_the_guest": 2}, "lowest_empty_orbital": {"eV": 5.74, "percent_on_the_guest": 1}}}}, "DD-RSH-CAM": {"moments_and_shares": "Hirshfeld's and Voronoi's, in our DFT code", "by_charge": {"+1": {"nearest_atoms_Å": {"O": [1.77, 1.93, 1.95, 1.98, 2.03]}, "largest_move_of_a_host_atom_Å": 0.21, "the_cell's_moment_μB": 0, "highest_filled_orbital": {"eV": -0.12, "percent_on_the_guest": 0}, "lowest_empty_orbital": {"eV": 6.68, "percent_on_the_guest": 2}}, "0": {"nearest_atoms_Å": {"O": [1.79, 1.92, 1.94, 1.95, 2.08]}, "largest_move_of_a_host_atom_Å": 0.29, "the_cell's_moment_μB": 1, "moment_on_the_guest_μB": 0.02, "highest_filled_orbital": {"eV": 4.65, "percent_on_the_guest": 4}, "lowest_empty_orbital": {"eV": 6.74, "percent_on_the_guest": 0}}, "-1": {"is_settled": false, "nearest_atoms_Å": {"O": [1.8, 1.85, 1.9, 1.99, 2.22]}, "largest_move_of_a_host_atom_Å": 0.73, "the_cell's_moment_μB": 0, "highest_filled_orbital": {"eV": 4.36, "percent_on_the_guest": 2}, "lowest_empty_orbital": {"eV": 6.76, "percent_on_the_guest": 1}}}}}, "structure": {"host": {"relaxed_in": "r²SCAN", "relaxed_by": "our DFT code", "cell": {"a": 5.051, "b": 5.078, "c": 5.266, "beta": 90.03}, "sites": [["Hf", "2a", 0.2324, 0, 0.032], ["Zr", "2a", 0.234, 0.501, 0.4687], ["O", "2a", 0.0368, 0.2497, 0.7328], ["O", "2a", 0.0386, 0.7501, 0.7708], ["O", "2a", 0.428, 0.1385, 0.3663], ["O", "2a", 0.4337, 0.6431, 0.1328]], "starting_structure": "an ordered model of a disordered alloy, made by putting other elements into a structure from the Materials Project or the Crystallography Open Database and relaxing it with the learned potential PET-OMat"}, "defect_in_r²SCAN": {"supercell_vectors_Å": [[-0.005, 0.0, 10.532], [10.099, 0.0, 5.265], [-0.002, 10.155, 5.266]], "the_16_nearest_atoms_from_the_guest_by_charge_Å": {"+1": [["O", -0.75, 0.89, -1.33], ["O", 1.3, -1.13, 0.84], ["O", 1.28, 1.36, 0.59], ["O", -1.33, 0.77, 1.28], ["O", -1.29, -1.6, 0.06], ["Zr", 0.35, 0.14, 2.4], ["Hf", -2.49, 0.15, -0.46], ["Hf", 0.33, -2.52, -0.79], ["O", 1.66, -1.14, -1.74], ["Hf", 2.74, 0.11, -0.43], ["Hf", 0.35, 2.71, -0.79], ["O", 1.68, 1.39, -1.99], ["Zr", 0.32, 0.12, -3.08], ["O", -0.64, -1.74, -2.54], ["O", -0.65, -1.7, 2.79], ["O", -1.33, 3.4, 0.11]], "0": [["O", -0.73, 0.83, -1.41], ["O", 1.31, -1.2, 0.68], ["O", 1.32, 1.35, 0.46], ["O", -1.38, 0.75, 1.2], ["O", -1.28, -1.64, -0.02], ["Zr", 0.35, 0.01, 2.36], ["Hf", -2.49, 0.11, -0.54], ["Hf", 0.36, -2.53, -0.89], ["Hf", 2.73, 0.06, -0.53], ["O", 1.69, -1.19, -1.88], ["Hf", 0.36, 2.66, -0.88], ["O", 1.67, 1.34, -2.11], ["Zr", 0.32, 0.08, -3.19], ["O", -0.63, -1.78, -2.63], ["O", -0.64, -1.8, 2.7], ["O", -1.33, 3.35, 0.01]], "-1, not settled": [["O", 0.34, 1.33, -1.2], ["O", -1.48, 0.66, 0.83], ["O", 0.54, -1.28, -1.28], ["O", 0.83, -1.27, 1.33], ["O", 0.76, 1.29, 1.64], ["Zr", 2.49, -0.44, 0.12], ["Zr", -0.45, 2.58, 0.31], ["Zr", -0.47, -2.63, 0.29], ["Hf", -0.5, -0.01, 2.67], ["Hf", -0.46, -0.02, -2.71], ["O", -2.19, -1.87, -0.55], ["O", -2.2, 0.64, -1.82], ["O", -1.48, -1.85, 2.08], ["Zr", -3.2, -0.02, -0.03], ["O", 2.91, 0.63, -1.69], ["O", 2.8, -2.32, -0.6]]}}}, "notes": {"on all the methods": ["Charges from +1 to −1 were calculated, in a supercell of 96 atoms whose images lie 10.5 Å apart. There, at one mean-value k-point, away from Γ, VASP relaxed 107 defect structures with PBEsol, and then, with r²SCAN, the best at each charge that the defect held. A relaxation stops, often at its first step in the second functional, once it is predicted to gain under 4 meV more in the first or 8 meV in the second (16 after its first step), and that gain is counted. One that runs out of steps may have up to 50 meV left. The size correction (after Kumagai and Oba) uses a static permittivity of 20 to 26 by axis. Of the structures in PBEsol, 72 began from random places, at charges of +1, 0 and −1, and seven of these came to no usable end. An earlier best structure at each such charge was also relaxed further in PBEsol, towards a tolerance of 0.2 meV. Where PBEsol left other forms near the best there, the lowest few were relaxed in r²SCAN too. Last, two in PBEsol began from the best structure of a nearby charge. That stage, with its finds carried to nearby charges, lowered the first supercell's own state by 0.35 eV at 0. Since the first supercell's size can decide between close structures, one more of them, at a charge of −1, was relaxed in r²SCAN in a larger one too. No clearly lower state came of that.", "At a charge of −1 the defect has more electrons than its kind usually holds. The extra electrons may be trapped on the host's atoms beside it, and no run shows whether they would be lower if trapped far away.", "Only its likeliest places and some random ones were calculated, so a lower one may have been missed.", "A guest that takes a host atom's site, and leaves that atom between the others, can count as this defect too, but the search often misses such forms. The values aren't compared with those of the two as separate defects, which may cost less.", "Only the nearest neighbours are listed, so longer bonds may be left out.", "Every value leaves out spin–orbit coupling, which in r²SCAN narrows the host's gap by 0.03 eV (1%).", "The host was relaxed with its symmetry kept. On a coarser k-mesh that both codes took, VASP's gap with the supercell's PAW files differs from our DFT code's in HSE06 by −0.027 eV (−0.5%), and in DD-RSH-CAM by −0.045 eV (−0.7%). The conduction-band bottom is set by our DFT code's gap, so depths below it from VASP's cells would change by as much against VASP's own.", "DD-RSH-CAM's share of exact exchange comes from the electronic permittivity in r²SCAN, and wasn't made self-consistent. Fitted to the screening in the random-phase approximation on r²SCAN's bands, its inverse range is 1.51 Å⁻¹.", "The search can still miss a lower structure. In 91 settled defects of a random sample, twelve further random starting structures at each charge that they held lowered the least energy at some Fermi level by over 0.1 eV in 11, in r²SCAN's first supercell. The median of those falls was 0.4 eV (17% of the gap), and the largest 1.9 eV. Counting unstable charges too, 27 of 424 states fell by over 0.1 eV. This record's search had one more round than was tested there, and how often that still misses a structure wasn't measured.", "At a charge of 0, the search's last stage replaced its earlier state, for a gain of under 0.5 eV. That earlier state could still be the lower in a larger supercell or a hybrid.", "To scale any error here, 0.1 eV is 1.8% of this crystal's gap in HSE06. The tests and other runs of ours that the methods' notes cite mostly used earlier builds of the programs."], "on r²SCAN": ["Aligned by the mean electrostatic potential, HSE06's valence-band top lies 0.73 eV below r²SCAN's, and its conduction-band bottom 0.41 eV above r²SCAN's, whose gap is 4.57 eV with the supercell's settings. Unless it is said below, a deep level stays put while those edges move, so its depth changes by that edge's shift.", "With r²SCAN, VASP also relaxed the states that are stable or nearly so in a larger supercell, of 192 atoms whose images lie 14.3 Å apart, and corrected them likewise. That changed their energies by 0.00 eV at +1, 0.00 eV at 0, −0.01 eV at 0 with the electron trapped and −0.02 eV at −1. The results include those changes, while the structures and the relaxation that follows a capture are the first cell's. Any other charge takes the change of the nearest one that was repeated without a trapped carrier. Counting from the valence-band top, the first cell alone gave (+1/0) at 4.86 eV; (0/−1) unsettled at 5.25 eV.", "At the level (+1/0) the electron is localised on a single Zr (one with 7 O neighbours). Its energy is taken from the orbital that it fills, in the distorted cell with that orbital empty, since r²SCAN would spread it out, and moves with the conduction-band bottom from r²SCAN to HSE06.", "At a charge of +1, it has 5 O at 1.77 to 2.05 Å. At a charge of −1, it has 5 O at 1.82 to 2.22 Å, and one Zr atom has moved 0.7 Å away from it. At a charge of 0 the defect has the localised electron. 63% of its orbital is on one Zr. The Zr's 7 bonds to O, of 2.07 to 2.37 Å, change by between −0.04 and +0.14 Å.", "These energies put the crystal 19 meV per atom above its competing phases of other formulas, which is within the functional's error, so it is taken as level with them, which narrows the chemical potentials' range or fixes them. From its element at 0 K, whatever else that would form, it costs 0.61 eV less.", "At a charge of 0 the defect can capture a hole from the valence-band top, which frees 4.85 eV. The atoms then move, by 2.1 amu^½ Å in mass-weighted distance, and give 0.90 eV to phonons, so the emission peaks at 3.95 eV. Of that relaxation, 0.30 eV is the correction for the cell's size, mostly for the ions' polarisation beyond it. The motion and its forces are only those within the cell. By the forces that set off that motion, the phonons' mean energy is 68 meV, and so the Huang–Rhys factor is 13. That makes the band 0.58 eV wide at half its height in the cold, and 0.62 eV at 300 K. The two states' parabolas cross 4.4 eV up, which is the classical barrier to capture without light. Any error in HSE06's gap passes into these energies. Stiff modes rule the phonons' mean energy, so the Huang–Rhys factor is a lower bound. The hole is taken from its band's edge, though by this method it first traps itself in this crystal, by 0.58 eV, which would lower the zero-phonon line by as much. In our tests of an earlier version of this method in GaN, emission peaks were 0.15 to 0.9 eV too low, or 4 to 26% of its gap.", "A charge more negative than 0 would be unusual for this defect, and isn't counted. By this method an electron also traps itself in the perfect crystal, by 0.38 eV, so no more than the rest of its depth binds it to the defect. Whether a charge more negative than 0 is stable isn't known, since that turns on an energy that this method can't give.", "These numbers aren't settled, and are only for information. With the Fermi level at the valence-band top, the formation energy came out at 7.29 eV at a charge of −1. Counted from the valence-band top, the runs put the level (0/−1) at 5.24 eV.", "O₂ is taken as no richer than at 1000 K and 1 bar, and all else is at 0 K. With the Fermi level less than 2.80 eV above the valence-band top its energy is below zero, so it would form until it had pushed the Fermi level back.", "HSE06 often makes so wide a gap too narrow, by a few tenths of an eV or, in the widest, by over 2 eV, so levels may lie further from one edge or both than is given, and one just inside the true gap may be missed. The edges' error also passes into the formation energies of charged states, and of those with a shallow or localised carrier.", "The chemical potentials rest on energies at 0 K in r²SCAN, by our DFT code, of the elements, the host and any competing phases, each relaxed within its symmetry and searched for lower magnetic states in small cells. Those phases were picked from lists of known and predicted crystals by earlier calculations and learned potentials' estimates, so one may have been missed. Unmeasured cells that seem to be only the host with a little of the guest weren't counted.", "The potentials depend on a compound of which our lists have no measured structure. If it isn't really so stable, the defect would usually cost less.", "Between the charges +1 and −1 this Li's Bader charge changes by only 0.01 e, so the carriers that make that difference probably lie mostly on the host's atoms."], "on HSE06": ["Our DFT code then relaxed the perfect cell and four of the defect's structures in HSE06, on the same lattice. The perfect cell's atoms moved by up to 0.02 Å, which gained 0.13 eV, and the defect's structures were given the same moves beforehand. The valence-band top and the gap of 5.74 eV are HSE06's by our DFT code for the crystal's own cell, whose atoms were relaxed likewise, but on a k-mesh and with its symmetry kept. That widened the gap by 0.03 eV.", "The study in r²SCAN has these doubts. A charge more negative than 0 would be unusual for this defect, and isn't counted. By this method an electron also traps itself in the perfect crystal, by 0.38 eV, so no more than the rest of its depth binds it to the defect. Whether a charge more negative than 0 is stable isn't known, since that turns on an energy that this method can't give. The hybrid started only from its structures, so a level beside a charge of −1 isn't settled here either.", "At each structure's end our DFT code searched for a lower electronic state, with the net spin free. The atoms were held in that search, so it can miss a state that is lower only once they have moved. For the states that count it found none more than 0.03 eV lower.", "With r²SCAN, VASP also relaxed the states that are stable or nearly so in a larger supercell, of 192 atoms whose images lie 14.3 Å apart, and corrected them likewise. That changed their energies by 0.00 eV at +1, −0.01 eV at 0 and −0.02 eV at −1. HSE06 wasn't run in that cell, and its energies at those charges are given the same changes. Any other charge takes the change of the nearest one that was repeated without a trapped carrier. Where its own electron is spread and not trapped, that state takes the change of the one without it.", "As the Fermi level rises through the gap, the defect's charge seems to go from +1 to 0, then −1. (+1/0) lies 5.11 eV above the valence-band top and 0.63 eV below the conduction-band bottom. (0/−1) isn't settled, and came out 5.14 eV above the valence-band top and 0.59 eV below the conduction-band bottom.", "Counting from the valence-band top, the study from r²SCAN's energies, in HSE06's gap of 5.71 eV on r²SCAN's structure, has (+1/0) at 4.85 eV; (0/−1) unsettled at 5.24 eV. That study's energy at a charge of 0 isn't plain r²SCAN's, whose self-interaction tends to spread a carrier. The trapped electron's energy is taken from its orbital, as calculated in the same structure without that carrier. Not all of that study's levels are settled.", "At a charge of +1, it has 5 O at 1.77 to 2.06 Å. At a charge of 0, with one unpaired electron and 52% of the atoms' spin on one Zr, it has 5 O at 1.78 to 2.11 Å. At a charge of −1, it has 5 O at 1.81 to 2.21 Å, and one Zr atom has moved 0.7 Å away from it.", "The defect's own relaxation in HSE06 gained 0.01 eV at +1, 0.02 eV at 0 and 0.02 eV at −1. With self-interaction taken out, the study in r²SCAN traps an electron 0.86 eV from the conduction-band bottom, at a charge of 0. Methods can differ by half an eV or more on such a carrier, even on one structure.", "At a charge of 0 the defect can capture a hole from the valence-band top, which frees 5.11 eV. The atoms then move, by 2.2 amu^½ Å in mass-weighted distance, and give 1.01 eV to phonons, so the emission peaks at 4.10 eV. Of that relaxation, 0.30 eV is the correction for the cell's size, mostly for the ions' polarisation beyond it. The motion and its forces are only those within the cell. By the forces that set off that motion, the phonons' mean energy is 67 meV, and so the Huang–Rhys factor is 15. That makes the band 0.61 eV wide at half its height in the cold, and 0.66 eV at 300 K. The two states' parabolas cross 4.2 eV up, which is the classical barrier to capture without light. Any error in HSE06's gap passes into these energies. Stiff modes rule the phonons' mean energy, so the Huang–Rhys factor is a lower bound. This hybrid's light, as it's calculated here, wasn't checked against measurement.", "HSE06 often makes so wide a gap too narrow, by a few tenths of an eV or, in the widest, by over 2 eV, so levels may lie further from one edge or both than is given, and one just inside the true gap may be missed."], "on DD-RSH-CAM": ["Our DFT code then relaxed the perfect cell and four of the defect's structures in DD-RSH-CAM, on the same lattice. The perfect cell's atoms moved by up to 0.06 Å, which gained 0.25 eV, and the defect's structures were given the same moves beforehand. The valence-band top and the gap of 6.72 eV are DD-RSH-CAM's by our DFT code for the crystal's own cell, whose atoms were relaxed likewise, but on a k-mesh and with its symmetry kept. That widened the gap by 0.06 eV. DD-RSH-CAM's share of exact exchange falls from 100% at short range to 20% at long range, which is the inverse of the crystal's electronic permittivity, and is half way between at 0.3 Å. Where a band edge is made of d levels whose shell isn't full, DD-RSH-CAM's gap can be far too wide: by 1 to 3 eV in the monoxides from MnO to NiO (Liu et al., 2020, J. Phys.: Condens. Matter 32, 015502). In our tests it is 0.7 eV too wide in TiO₂, whose shell is empty, and in LiCoO₂, whose cobalt has no moment, it is 6.5 eV where HSE06 gives 4.2.", "The study in r²SCAN has these doubts. A charge more negative than 0 would be unusual for this defect, and isn't counted. By this method an electron also traps itself in the perfect crystal, by 0.38 eV, so no more than the rest of its depth binds it to the defect. Whether a charge more negative than 0 is stable isn't known, since that turns on an energy that this method can't give. The hybrid started only from its structures, so a level beside a charge of −1 isn't settled here either.", "At each structure's end our DFT code searched for a lower electronic state, with the net spin free. The atoms were held in that search, so it can miss a state that is lower only once they have moved. For the states that count it found none more than 0.03 eV lower.", "With r²SCAN, VASP also relaxed the states that are stable or nearly so in a larger supercell, of 192 atoms whose images lie 14.3 Å apart, and corrected them likewise. That changed their energies by 0.00 eV at +1, −0.01 eV at 0 and −0.02 eV at −1. DD-RSH-CAM wasn't run in that cell, and its energies at those charges are given the same changes. Any other charge takes the change of the nearest one that was repeated without a trapped carrier. Where its own electron is spread and not trapped, that state takes the change of the one without it.", "As the Fermi level rises through the gap, the defect's charge seems to go from +1 to 0, then −1. (+1/0) lies 5.76 eV above the valence-band top and 0.96 eV below the conduction-band bottom. (0/−1) isn't settled, and came out 5.84 eV above the valence-band top and 0.88 eV below the conduction-band bottom.", "Counting from the valence-band top, the study from r²SCAN's energies, in HSE06's gap of 5.7 eV, has (+1/0) at 4.85 eV; (0/−1) unsettled at 5.24 eV. That puts (+1/0) 0.86 eV below HSE06's conduction-band bottom. That study's energy at a charge of 0 isn't plain r²SCAN's, whose self-interaction tends to spread a carrier. The trapped electron's energy is taken from its orbital, as calculated in the same structure without that carrier. Not all of that study's levels are settled.", "At a charge of +1, it has 5 O at 1.77 to 2.03 Å. At a charge of 0, with one unpaired electron and 56% of the atoms' spin on one Zr, it has 5 O at 1.79 to 2.08 Å. At a charge of −1, it has 4 O at 1.80 to 1.99 Å, and one Zr atom has moved 0.7 Å away from it.", "The defect's own relaxation in DD-RSH-CAM gained 0.02 eV at +1, 0.05 eV at 0 and 0.06 eV at −1. With self-interaction taken out, the study in r²SCAN traps an electron 0.86 eV from the conduction-band bottom, at a charge of 0. Methods can differ by half an eV or more on such a carrier, even on one structure.", "At a charge of 0 the defect can capture a hole from the valence-band top, which frees 5.76 eV. The atoms then move, by 2.3 amu^½ Å in mass-weighted distance, and give 1.11 eV to phonons, so the emission peaks at 4.64 eV. Of that relaxation, 0.30 eV is the correction for the cell's size, mostly for the ions' polarisation beyond it. The motion and its forces are only those within the cell. By the forces that set off that motion, the phonons' mean energy is 69 meV, and so the Huang–Rhys factor is 16. That makes the band 0.65 eV wide at half its height in the cold, and 0.70 eV at 300 K. The two states' parabolas cross 4.8 eV up, which is the classical barrier to capture without light. Any error in DD-RSH-CAM's gap passes into these energies. Stiff modes rule the phonons' mean energy, so the Huang–Rhys factor is a lower bound. This hybrid's light, as it's calculated here, wasn't checked against measurement."]}, "run_times": ["HSE06 single point, with a search for lower states, in our DFT code, 2 runs (96 to 97 atoms): 864 s each on 8 vCPUs (AMD EPYC, Intel Xeon).", "HSE06 relaxation, with a search for lower states, in our DFT code, 6 runs (96 to 97 atoms): 781 to 2,947 s each on 8 vCPUs (AMD EPYC, Intel Xeon).", "HSE06 band edges of the host in our DFT code (12 atoms): 17 s on 16 vCPUs (AMD EPYC).", "HSE06 relaxation of the host's own cell in our DFT code (12 atoms): 60 s on 8 vCPUs (Intel Xeon).", "HSE06 band edges of the host in our DFT code (12 atoms): 54 s on 8 vCPUs (Intel Xeon).", "DD-RSH-CAM single point, with a search for lower states, in our DFT code, 2 runs (96 to 97 atoms): 674 to 2,853 s each on 8 vCPUs (Intel Xeon).", "DD-RSH-CAM relaxation, with a search for lower states, in our DFT code, 6 runs (96 to 97 atoms): 1,646 to 6,566 s each on 8 vCPUs (AMD EPYC, Intel Xeon).", "DD-RSH-CAM band edges of the host in our DFT code (12 atoms): 31 s on 16 vCPUs (AMD EPYC).", "DD-RSH-CAM relaxation of the host's own cell in our DFT code (12 atoms): 119 s on 8 vCPUs (AMD EPYC).", "DD-RSH-CAM band edges of the host in our DFT code (12 atoms): 67 s on 8 vCPUs (AMD EPYC).", "HSE06 single point of a reference in our DFT code (1 atoms): 10 s on 8 vCPUs (AMD EPYC).", "r²SCAN single point, with a search for lower states, in our DFT code, 4 runs (96 to 97 atoms): 101 to 293 s each on 8 vCPUs (AMD EPYC, Intel Xeon).", "r²SCAN single point of a reference in our DFT code (1 atoms): 3 s on 8 vCPUs (AMD EPYC)."]}